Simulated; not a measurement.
{"formula": "CaNb2O6", "space_group": "Pbcn", "property": "core-level binding energy in X-ray photoemission", "of": {"line": "Ca 2p3/2"}, "method": {"name": "HSE06 without the valence electrons' spin–orbit coupling, with a core electron taken out of one atom in a supercell of 144 atoms, and the valence electrons relaxed (ΔSCF)", "program": "dft", "known_error": "In our tests without moments, this calculation in HSE06 missed 25 measured lines of B to Ti by 0.45 eV on average, mostly on the low side."}, "notes": ["The hole leaves the supercell charged. The DFT code adds 0.37 eV for its periodic images, with the electrons' permittivity of 4.2 to 4.7 that it gives in r²SCAN.", "Counted from the valence band's top, an energy tells as much of that top as of the atom's charge, and a spectrum that is counted from the Fermi level would lie higher.", "The energies are the calculation's own, with no measured line to set their scale. In the supercell, the DFT code's search for a lower state of the electrons was off. Satellites, vibrations and surfaces are left out.", "The remaining notes are on the crystal's structure and ground state.", "In a wide-gap oxide of Ti, V, Nb, Ta, Mo or W, the gap in r²SCAN is typically 0 to 15% below the measured edge of absorption, by our tests."], "structure": {"cell": {"a": 15.001, "b": 5.784, "c": 5.218}, "sites": [["Ca", "4c", 0, 0.2221, 0.25], ["Nb", "8d", 0.1651, 0.3138, 0.7009], ["O", "8d", 0.0884, 0.0986, 0.5954], ["O", "8d", 0.0997, 0.4304, 0.9916], ["O", "8d", 0.243, 0.3599, 0.3766]], "relaxed_in": "r²SCAN", "starting_structure": "a measured one from the Crystallography Open Database"}, "values": {"binding_energy_from_the_valence_band_top_eV": 342.24, "counted_from": "the valence band's top"}, "ground_state": {"method": "r²SCAN", "program": "dft", "energy_above_hull_meV_per_atom": 0, "magnetic_order": "none"}, "notes_on_the_results": {"notes": ["The same calculation in plain r²SCAN gives 345.50 eV. Part of that difference is the core's own, and alike in all of the element's crystals."]}, "run_times": {"this_property": ["HSE06 single point (36 atoms, 16 k-points): 99 s on 16 vCPUs (AMD EPYC).", "r²SCAN DFPT permittivity and Born charges with their ground state (36 atoms, 24 k-points, 96-point k-mesh for the field's response in a reduced basis): 5.3 min on 16 vCPUs (AMD EPYC).", "pydefect, image-charge correction: 1 s on 4 vCPUs (AMD EPYC).", "HSE06 ΔSCF core-level binding energy from a ground state and a spin-polarised core-hole run (144 atoms, 4 k-points): 78 min on 32 vCPUs (Intel Xeon).", "r²SCAN single point (36 atoms, 16 k-points): 20 s on 4 vCPUs (Intel Xeon).", "r²SCAN ΔSCF core-level binding energy from a ground state and a spin-polarised core-hole run (144 atoms, 4 k-points): 4.2 min on 16 vCPUs (AMD EPYC).", "Together these used 44 vCPU-hours."]}}